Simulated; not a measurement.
{"formula": "SrSiO3", "space_group": "P2_1/c", "property": "dielectric response", "method": {"name": "r²SCAN perturbation theory, at 0 K", "program": "dft", "known_error": "In our tests against measurements, in r²SCAN, electronic permittivities of main-group and closed-shell compounds were typically 4% too high (65 crystals), and static ones under 20 were 4% off (85, mostly measured at room temperature)."}, "notes": ["The indices and the reflectance, at normal incidence, hold well below the gap and above the vibrations, and the polarisability is by Clausius and Mossotti's relation. A single permittivity is a mean over directions, and the single index and the reflectance follow from the mean electronic permittivity. The principal indices are listed lowest first, and the birefringence is their spread.", "Tensors have x along a and y in the plane of a and b, and a Born tensor is that of the atom at its site's listed position, with a row for each direction of the field. An element's sites are numbered in the structure's order.", "The listed frequencies are harmonic, at Γ and transverse, with each degenerate set given once. Stability away from Γ wasn't calculated.", "The remaining notes are on the crystal's structure and ground state.", "The measured crystal that matches it was made under high pressure, and may be only metastable at normal pressure.", "A real form can lie above another if it is made at high pressure or temperature. DFT can also misrank two forms, as r²SCAN puts rutile above anatase, and hcp Co above bcc.", "The gap in r²SCAN is typically 20 to 30% too narrow, by our tests."], "caution": "The crystal's structure or ground state is in some doubt; see the notes after the results.", "structure": {"cell": {"a": 7.476, "b": 6.079, "c": 13.487, "beta": 117}, "sites": [["Sr", "4e", 0.2151, 0.0994, 0.1256], ["Sr", "4e", 0.2565, 0.5907, 0.3404], ["Si", "4e", 0.1586, 0.0881, 0.4081], ["Si", "4e", 0.4505, 0.6498, 0.1183], ["O", "4e", 0.0122, 0.6163, 0.8529], ["O", "4e", 0.0564, 0.176, 0.8997], ["O", "4e", 0.3072, 0.0898, 0.3441], ["O", "4e", 0.318, 0.0596, 0.5422], ["O", "4e", 0.3979, 0.629, 0.5471], ["O", "4e", 0.4333, 0.6737, 0.2312]], "relaxed_in": "r²SCAN", "starting_structure": "a measured one from the Crystallography Open Database"}, "values": {"static_permittivity": 9.0, "electronic_permittivity": 2.83, "ionic_permittivity": 6.16, "refractive_index": 1.68, "principal_refractive_indices": [1.681, 1.682, 1.685], "birefringence": 0.004, "reflectance_below_the_gap": 0.065, "electronic_polarisability_Å3_per_formula_unit": 6.18, "static_permittivity_tensor": [[7.83, 0, 0.72], [0, 10.2, 0], [0.72, 0, 8.95]], "electronic_permittivity_tensor": [[2.83, 0, 0], [0, 2.83, 0], [0, 0, 2.84]], "born_charges_e": [{"site": "Sr1", "mean": 2.5, "tensor": [[2.59, -0.08, -0.04], [-0.08, 2.5, 0], [0.04, -0.02, 2.4]]}, {"site": "Sr2", "mean": 2.48, "tensor": [[2.46, 0, -0.1], [-0.05, 2.39, -0.03], [-0.16, -0.06, 2.58]]}, {"site": "Si1", "mean": 3.04, "tensor": [[3.06, -0.06, 0.07], [-0.01, 3.11, -0.06], [0.14, 0.12, 2.96]]}, {"site": "Si2", "mean": 3.05, "tensor": [[3.0, -0.04, 0.03], [0.02, 2.99, -0.01], [-0.12, 0.23, 3.15]]}, {"site": "O1", "mean": -1.82, "tensor": [[-1.81, 0.32, -0.23], [0.27, -2.1, 0.17], [-0.22, 0.21, -1.56]]}, {"site": "O2", "mean": -1.84, "tensor": [[-1.79, -0.39, -0.01], [-0.33, -2.21, -0.03], [-0.01, -0.07, -1.53]]}, {"site": "O3", "mean": -1.89, "tensor": [[-2.77, -0.25, 0.21], [-0.24, -1.38, -0.02], [0.23, -0.04, -1.53]]}, {"site": "O4", "mean": -1.84, "tensor": [[-1.31, 0.37, -0.3], [0.36, -1.86, 0.49], [-0.35, 0.49, -2.36]]}, {"site": "O5", "mean": -1.82, "tensor": [[-1.54, -0.09, 0.02], [-0.05, -2.0, -0.26], [0.08, -0.16, -1.92]]}, {"site": "O6", "mean": -1.84, "tensor": [[-1.9, 0.03, 0.35], [0.05, -1.44, 0.12], [0.38, 0.11, -2.19]]}], "infrared_active_frequencies_cm-1": [56, 73, 94, 97, 110, 116, 118, 131, 146, 149, 162, 166, 167, 184, 184, 198, 202, 213, 218, 239, 240, 277, 280, 292, 298, 310, 312, 348, 355, 357, 376, 412, 413, 450, 451, 477, 481, 500, 506, 515, 521, 640, 646, 684, 690, 897, 907, 938, 941, 960, 967, 986, 989, 1014, 1017, 1027, 1068], "permittivity_that_each_adds": [0.02, 0.15, 0.01, 0.0, 0.05, 0.32, 0.34, 0.95, 0.01, 0.82, 0.26, 0.32, 0.02, 0.36, 0.53, 0.01, 0.1, 0.25, 0.01, 0.04, 0.23, 0.02, 0.11, 0.0, 0.0, 0.01, 0.05, 0.0, 0.0, 0.01, 0.01, 0.0, 0.05, 0.0, 0.24, 0.03, 0.09, 0.06, 0.04, 0.01, 0.01, 0.07, 0.01, 0.05, 0.01, 0.16, 0.0, 0.03, 0.03, 0.0, 0.0, 0.04, 0.13, 0.01, 0.03, 0.06, 0.01], "other_optical_frequencies_cm-1": [64, 73, 82, 87, 101, 101, 102, 114, 123, 132, 139, 145, 148, 165, 172, 183, 192, 192, 200, 202, 206, 215, 227, 235, 260, 264, 295, 312, 315, 332, 351, 358, 359, 377, 394, 394, 433, 441, 453, 462, 506, 509, 558, 559, 609, 616, 735, 751, 874, 877, 908, 913, 981, 981, 992, 996, 1011, 1014, 1039, 1069], "highest_polar_longitudinal_frequency_cm-1": 1096}, "measured": ["Measured on SrSiO3 (monoclinic): refractive index 1.599 (at 589 nm, smaller of two listed indices).", "Measured on SrSiO3 (monoclinic): refractive index 1.637 (at 589 nm, larger of two listed indices).", "Measured on SrSiO3 (C2/c): static permittivity 7 (approximate value)."], "ground_state": {"method": "r²SCAN", "program": "dft", "energy_above_hull_meV_per_atom": 26, "magnetic_order": "none"}, "notes_on_the_results": {"notes": ["Of the 6.16 that the ions add to the mean permittivity, 0.95 comes from the vibration at 131 cm⁻¹ (kinetic energy 48% O, 36% Sr and 16% Si), 0.82 from that at 149 cm⁻¹ (43% O, 43% Sr and 14% Si) and 0.53 from that at 184 cm⁻¹ (60% Sr and 30% O). The lowest vibration that adds 0.1 or more is at 73 cm⁻¹ (69% Sr and 24% O), and adds 0.15. The polar vibrations' mean frequency, weighted by what each adds and taken over inverse squares, is 159 cm⁻¹.", "The lowest optical vibration's kinetic energy is 59% Sr, 26% O and 15% Si, and the highest one's 56% O and 44% Si.", "The structure's symmetry forbids piezoelectricity.", "The remaining notes are on the crystal's structure and ground state.", "The crystal lies 26 meV per atom above another structure of this formula, a measured one (COD 2006166) in space group C2/c."]}, "run_times": {"this_property": ["r²SCAN DFPT Γ-point phonons, permittivity and Born charges with their ground state (40 atoms, 18 k-points, further k-points of its own for the field's response): 2.2 min on 16 vCPUs (AMD EPYC)."]}}